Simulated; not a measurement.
{"series": "Wet etching of NbO(OH)₂–NHNbO(OH)₂, with 3 further water molecules", "what_changes": "the etchant", "about": "These values are gathered from the members' own records, and the series may have further members that aren't given here. A pair of members is compared in the methods that have both. The methods disagree on it if two put it in opposite orders, each by more than any stated margin, and it's otherwise too close to tell if one is within that margin. Signs are counted likewise. A percentage is null where the mean size is within the margin. Agreement between methods doesn't show that they're right.", "quantities": [{"quantity": "the free-energy barrier at 25 °C, in kJ/mol, as the largest rise from the separate reactants, their complex or an intermediate", "methods_and_checks": ["Each cluster is a free molecule, whose name gives the bond that breaks after a dash, or as atoms 1 and 2 of its SMILES, and one step's rate isn't a film's etch rate. The functionals' values are def2-TZVPD single points by PySCF 2.15.1, in SMD water unless another continuum is named, on B3LYP-D4's structures, which a learned potential proposed, and with B3LYP-D4's vibrations. Any CCSD(T) is Psi4 1.11's DLPNO, with MP2's correction to the basis limit and ωB97M-V's solvation. The separate reactants are the cluster alone, and the etchant with its waters, each at 1 mol/L but for water, which is pure. Every method's barrier is along the path whose top is the lowest found by ωB97M-V, though it may start from a minimum beside that path, and every method's highest free energy is on that same path, which needn't be the lowest by the other methods. These calculations missed their check against measurements. ωB97M-V's barriers are 13 kJ/mol (17%) off on average for molecules in water, and order 49 of 53 clearly different pairs rightly, but its differences are about as far off as the measured ones are large. Against films' etch rates it's 27 kJ/mol (30%) off for Si, Ge and their compounds, and 44 (54%) too low for metals' oxides. It orders only 24 of 35 clear pairs of films rightly, and wrongly makes nitride faster than silica in dilute HF, and Ge slower than Si in H₂O₂.", "A metal starts with at most four neighbours here, fewer than it has in many solids, and so may react far more easily than its film. Its levels include its uptake of water, which is taken to be fast, so they aren't like for like with a nonmetal's. It can take up only the case's own few waters, which it shares with any second metal, so it may still have too few.", {"for": ["OH⁻", "H₃O⁺ (hydrolysis)"], "about": "Water's own path also runs in such a bath, so a barrier above water's doesn't mean that this etchant slows the step."}, {"for": ["HF with H₃O⁺", "HCl"], "about": "The etchant's parts start together, and the cost of bringing them together from a dilute bath is left out."}], "members": [{"member": "water", "note": "Hydrolysis.", "ωB97M-V": 28.0, "PBE0-D3(BJ)": 26.2, "r²SCAN-D4": 28.6, "LC-ωPBE-D3(BJ)": 31.2, "ωB97M-V in C-PCM": 31.1}, {"member": "OH⁻", "note": "Hydrolysis.", "ωB97M-V": 25.6, "PBE0-D3(BJ)": 30.6, "r²SCAN-D4": 25.4, "LC-ωPBE-D3(BJ)": 26.8, "ωB97M-V in C-PCM": 20.7}, {"member": "H₃O⁺ (hydrolysis)", "note": "Hydrolysis.", "ωB97M-V": 24.3, "PBE0-D3(BJ)": 21.8, "r²SCAN-D4": 25.1, "LC-ωPBE-D3(BJ)": 26.7, "ωB97M-V in C-PCM": 22.6}, {"member": "HF", "note": "Binding first.", "ωB97M-V": 29.4, "PBE0-D3(BJ)": 27.2, "r²SCAN-D4": 27.8, "LC-ωPBE-D3(BJ)": 30.8, "ωB97M-V in C-PCM": 26.4}, {"member": "F⁻", "note": "Binding first.", "ωB97M-V": 24.5, "PBE0-D3(BJ)": 28.6, "r²SCAN-D4": 26.5, "LC-ωPBE-D3(BJ)": 28.1, "ωB97M-V in C-PCM": 16.1}, {"member": "HF₂⁻", "note": "Binding first. Its record lists a doubt.", "ωB97M-V": 34.6, "PBE0-D3(BJ)": 27.9, "r²SCAN-D4": 29.9, "LC-ωPBE-D3(BJ)": 37.3, "ωB97M-V in C-PCM": 35.6}, {"member": "HF with H₃O⁺", "note": "Binding first. Its zero leaves out the coming together of HF and H₃O⁺ from a dilute bath, whose free energy is +21 kJ/mol by ωB97M-V at 1 mol/L, from three waters round each.", "ωB97M-V": 29.1, "PBE0-D3(BJ)": 29.0, "r²SCAN-D4": 31.7, "LC-ωPBE-D3(BJ)": 34.4, "ωB97M-V in C-PCM": 29.8}, {"member": "H₃PO₄", "note": "Binding first.", "ωB97M-V": 28.9, "PBE0-D3(BJ)": 37.4, "r²SCAN-D4": 30.5, "LC-ωPBE-D3(BJ)": 36.1, "ωB97M-V in C-PCM": 29.3}, {"member": "HCl", "note": "Binding first. Its zero leaves out the coming together of Cl⁻ and H₃O⁺ from a dilute bath, whose free energy is +22 kJ/mol by ωB97M-V at 1 mol/L, from three waters round each.", "ωB97M-V": 32.4, "PBE0-D3(BJ)": 31.4, "r²SCAN-D4": 33.0, "LC-ωPBE-D3(BJ)": 35.1, "ωB97M-V in C-PCM": 31.5}, {"member": "H₂O₂, keeping its O–O bond", "note": "Binding first.", "ωB97M-V": 7.5, "PBE0-D3(BJ)": 7.8, "r²SCAN-D4": 5.9, "LC-ωPBE-D3(BJ)": 9.9, "ωB97M-V in C-PCM": 4.9}], "agreement": {"margin": 4.0, "all methods": {"on_each_member's_sign": {"agree": 10, "disagree": 0}, "on_each_pair's_order": {"agree": 13, "disagree": 3, "too_close_to_tell": 29}}, "PBE0-D3(BJ) against ωB97M-V": {"on_each_member's_sign": {"agree": 10, "disagree": 0}, "on_each_pair's_order": {"agree": 16, "disagree": 1, "too_close_to_tell": 28}, "mean_difference": 0.36, "mean_absolute_difference_as_percent_of_the_mean_size": 12.2, "mean_absolute_difference_in_changes_between_members_as_percent_of_their_mean_size": 67.8}, "r²SCAN-D4 against ωB97M-V": {"on_each_member's_sign": {"agree": 10, "disagree": 0}, "on_each_pair's_order": {"agree": 18, "disagree": 0, "too_close_to_tell": 27}, "mean_difference": 0.01, "mean_absolute_difference_as_percent_of_the_mean_size": 6.2, "mean_absolute_difference_in_changes_between_members_as_percent_of_their_mean_size": 32.7}, "LC-ωPBE-D3(BJ) against ωB97M-V": {"on_each_member's_sign": {"agree": 10, "disagree": 0}, "on_each_pair's_order": {"agree": 22, "disagree": 0, "too_close_to_tell": 23}, "mean_difference": 3.21, "mean_absolute_difference_as_percent_of_the_mean_size": 12.1, "mean_absolute_difference_in_changes_between_members_as_percent_of_their_mean_size": 26.7}, "ωB97M-V in C-PCM against ωB97M-V": {"on_each_member's_sign": {"agree": 10, "disagree": 0}, "on_each_pair's_order": {"agree": 24, "disagree": 0, "too_close_to_tell": 21}, "mean_difference": -1.63, "mean_absolute_difference_as_percent_of_the_mean_size": 10.1, "mean_absolute_difference_in_changes_between_members_as_percent_of_their_mean_size": 51.4}}}, {"quantity": "the path's highest free energy above the separate reactants at 25 °C, in kJ/mol", "methods_and_checks": ["Each cluster is a free molecule, whose name gives the bond that breaks after a dash, or as atoms 1 and 2 of its SMILES, and one step's rate isn't a film's etch rate. The functionals' values are def2-TZVPD single points by PySCF 2.15.1, in SMD water unless another continuum is named, on B3LYP-D4's structures, which a learned potential proposed, and with B3LYP-D4's vibrations. Any CCSD(T) is Psi4 1.11's DLPNO, with MP2's correction to the basis limit and ωB97M-V's solvation. The separate reactants are the cluster alone, and the etchant with its waters, each at 1 mol/L but for water, which is pure. Every method's barrier is along the path whose top is the lowest found by ωB97M-V, though it may start from a minimum beside that path, and every method's highest free energy is on that same path, which needn't be the lowest by the other methods. These calculations missed their check against measurements. ωB97M-V's barriers are 13 kJ/mol (17%) off on average for molecules in water, and order 49 of 53 clearly different pairs rightly, but its differences are about as far off as the measured ones are large. Against films' etch rates it's 27 kJ/mol (30%) off for Si, Ge and their compounds, and 44 (54%) too low for metals' oxides. It orders only 24 of 35 clear pairs of films rightly, and wrongly makes nitride faster than silica in dilute HF, and Ge slower than Si in H₂O₂.", "A metal starts with at most four neighbours here, fewer than it has in many solids, and so may react far more easily than its film. Its levels include its uptake of water, which is taken to be fast, so they aren't like for like with a nonmetal's. It can take up only the case's own few waters, which it shares with any second metal, so it may still have too few.", {"for": ["OH⁻", "H₃O⁺ (hydrolysis)"], "about": "Water's own path also runs in such a bath, so a barrier above water's doesn't mean that this etchant slows the step."}, {"for": ["HF with H₃O⁺", "HCl"], "about": "The etchant's parts start together, and the cost of bringing them together from a dilute bath is left out."}], "members": [{"member": "water", "ωB97M-V": -53.8, "PBE0-D3(BJ)": -30.8, "r²SCAN-D4": -52.2, "LC-ωPBE-D3(BJ)": -54.2, "ωB97M-V in C-PCM": -76.8}, {"member": "OH⁻", "ωB97M-V": -97.2, "PBE0-D3(BJ)": -69.7, "r²SCAN-D4": -94.2, "LC-ωPBE-D3(BJ)": -93.3, "ωB97M-V in C-PCM": -131.9}, {"member": "H₃O⁺ (hydrolysis)", "ωB97M-V": -55.4, "PBE0-D3(BJ)": -27.8, "r²SCAN-D4": -44.8, "LC-ωPBE-D3(BJ)": -52.4, "ωB97M-V in C-PCM": -79.7}, {"member": "HF", "ωB97M-V": -55.0, "PBE0-D3(BJ)": -33.2, "r²SCAN-D4": -54.3, "LC-ωPBE-D3(BJ)": -58.9, "ωB97M-V in C-PCM": -74.3}, {"member": "F⁻", "ωB97M-V": -57.7, "PBE0-D3(BJ)": -34.4, "r²SCAN-D4": -61.0, "LC-ωPBE-D3(BJ)": -55.3, "ωB97M-V in C-PCM": -92.9}, {"member": "HF₂⁻", "ωB97M-V": -50.4, "PBE0-D3(BJ)": -30.9, "r²SCAN-D4": -57.0, "LC-ωPBE-D3(BJ)": -52.3, "ωB97M-V in C-PCM": -83.4}, {"member": "HF with H₃O⁺", "ωB97M-V": -79.3, "PBE0-D3(BJ)": -50.2, "r²SCAN-D4": -66.7, "LC-ωPBE-D3(BJ)": -79.3, "ωB97M-V in C-PCM": -96.2}, {"member": "H₃PO₄", "ωB97M-V": -53.3, "PBE0-D3(BJ)": -46.6, "r²SCAN-D4": -61.8, "LC-ωPBE-D3(BJ)": -66.9, "ωB97M-V in C-PCM": -58.6}, {"member": "HCl", "ωB97M-V": -62.9, "PBE0-D3(BJ)": -39.6, "r²SCAN-D4": -49.2, "LC-ωPBE-D3(BJ)": -64.6, "ωB97M-V in C-PCM": -80.2}, {"member": "H₂O₂, keeping its O–O bond", "ωB97M-V": -59.8, "PBE0-D3(BJ)": -45.6, "r²SCAN-D4": -60.6, "LC-ωPBE-D3(BJ)": -65.3, "ωB97M-V in C-PCM": -71.5}], "agreement": {"margin": 4.0, "all methods": {"on_each_member's_sign": {"agree": 10, "disagree": 0}, "on_each_pair's_order": {"agree": 15, "disagree": 17, "too_close_to_tell": 13}}, "PBE0-D3(BJ) against ωB97M-V": {"on_each_member's_sign": {"agree": 10, "disagree": 0}, "on_each_pair's_order": {"agree": 25, "disagree": 2, "too_close_to_tell": 18}, "mean_difference": 21.6, "mean_absolute_difference_as_percent_of_the_mean_size": 34.6, "mean_absolute_difference_in_changes_between_members_as_percent_of_their_mean_size": 51.1}, "r²SCAN-D4 against ωB97M-V": {"on_each_member's_sign": {"agree": 10, "disagree": 0}, "on_each_pair's_order": {"agree": 21, "disagree": 5, "too_close_to_tell": 19}, "mean_difference": 2.3, "mean_absolute_difference_as_percent_of_the_mean_size": 9.8, "mean_absolute_difference_in_changes_between_members_as_percent_of_their_mean_size": 62.5}, "LC-ωPBE-D3(BJ) against ωB97M-V": {"on_each_member's_sign": {"agree": 10, "disagree": 0}, "on_each_pair's_order": {"agree": 27, "disagree": 1, "too_close_to_tell": 17}, "mean_difference": -1.77, "mean_absolute_difference_as_percent_of_the_mean_size": 5.8, "mean_absolute_difference_in_changes_between_members_as_percent_of_their_mean_size": 38.4}, "ωB97M-V in C-PCM against ωB97M-V": {"on_each_member's_sign": {"agree": 10, "disagree": 0}, "on_each_pair's_order": {"agree": 21, "disagree": 5, "too_close_to_tell": 19}, "mean_difference": -22.1, "mean_absolute_difference_as_percent_of_the_mean_size": 35.3, "mean_absolute_difference_in_changes_between_members_as_percent_of_their_mean_size": 80.4}}}, {"quantity": "the free energy of the whole reaction with the neutral reagent, between separate molecules with no explicit water at 25 °C, in kJ/mol", "methods_and_checks": ["Each cluster is a free molecule, whose name gives the bond that breaks after a dash, or as atoms 1 and 2 of its SMILES, and one step's rate isn't a film's etch rate. The functionals' values are def2-TZVPD single points by PySCF 2.15.1, in SMD water unless another continuum is named, on B3LYP-D4's structures, which a learned potential proposed, and with B3LYP-D4's vibrations. Any CCSD(T) is Psi4 1.11's DLPNO, with MP2's correction to the basis limit and ωB97M-V's solvation. The separate reactants are the cluster alone, and the etchant with its waters, each at 1 mol/L but for water, which is pure.", "Against eight measured equilibria, ωB97M-V's net reactions are 28 kJ/mol (109%) too favourable for the four in which HF replaces a borate's OH, and 6 (47%) off on average for the rest.", {"for": ["HF"], "about": "Against the NBS tables (Wagman et al., J. Phys. Chem. Ref. Data 11, Suppl. 2, 1982), ωB97M-V in SMD hydrates a lone HF 14 kJ/mol (43%) too weakly, and a water 4 kJ/mol (16%) too strongly, which by itself makes the side with HF too high."}], "members": [{"member": "water", "note": "The form of [NH2][Nb](=[O])([OH])[OH] that is used has NH₃(Nb) and O(Nb) in place of the named form's NH₂(Nb) and OH(Nb), since none was found that is clearly lower by ωB97M-V.", "ωB97M-V": -62.0, "PBE0-D3(BJ)": -59.4, "r²SCAN-D4": -65.4, "LC-ωPBE-D3(BJ)": -65.9, "CCSD(T)": -69.5, "ωB97M-V in C-PCM": -52.6}, {"member": "HF", "note": "The form of [NH2][Nb](=[O])([OH])[OH] that is used has NH₃(Nb) and O(Nb) in place of the named form's NH₂(Nb) and OH(Nb), since none was found that is clearly lower by ωB97M-V.", "ωB97M-V": -97.3, "PBE0-D3(BJ)": -93.4, "r²SCAN-D4": -103.1, "LC-ωPBE-D3(BJ)": -103.8, "CCSD(T)": -103.2, "ωB97M-V in C-PCM": -81.8}, {"member": "H₃PO₄", "note": "The form of [NH2][Nb](=[O])([OH])[OH] that is used has NH₃(Nb) and O(Nb) in place of the named form's NH₂(Nb) and OH(Nb), since none was found that is clearly lower by ωB97M-V.", "ωB97M-V": -66.2, "PBE0-D3(BJ)": -64.5, "r²SCAN-D4": -67.3, "LC-ωPBE-D3(BJ)": -73.7, "CCSD(T)": -80.7, "ωB97M-V in C-PCM": -50.2}, {"member": "HCl", "note": "The form of [NH2][Nb](=[O])([OH])[OH] that is used has NH₃(Nb) and O(Nb) in place of the named form's NH₂(Nb) and OH(Nb), since none was found that is clearly lower by ωB97M-V.", "ωB97M-V": -83.3, "PBE0-D3(BJ)": -86.2, "r²SCAN-D4": -89.8, "LC-ωPBE-D3(BJ)": -85.0, "CCSD(T)": -98.7, "ωB97M-V in C-PCM": -72.0}, {"member": "H₂O₂, keeping its O–O bond", "note": "The form of [NH2][Nb](=[O])([OH])[OH] that is used has NH₃(Nb) and O(Nb) in place of the named form's NH₂(Nb) and OH(Nb), since none was found that is clearly lower by ωB97M-V.", "ωB97M-V": -48.9, "PBE0-D3(BJ)": -46.6, "r²SCAN-D4": -59.7, "LC-ωPBE-D3(BJ)": -49.8, "CCSD(T)": -61.1, "ωB97M-V in C-PCM": -39.7}], "agreement": {"margin": 4.0, "all methods": {"on_each_member's_sign": {"agree": 5, "disagree": 0}, "on_each_pair's_order": {"agree": 9, "disagree": 0, "too_close_to_tell": 1}}, "PBE0-D3(BJ) against ωB97M-V": {"on_each_member's_sign": {"agree": 5, "disagree": 0}, "on_each_pair's_order": {"agree": 10, "disagree": 0}, "mean_difference": 1.52, "mean_absolute_difference_as_percent_of_the_mean_size": 3.7, "mean_absolute_difference_in_changes_between_members_as_percent_of_their_mean_size": 12.3}, "r²SCAN-D4 against ωB97M-V": {"on_each_member's_sign": {"agree": 5, "disagree": 0}, "on_each_pair's_order": {"agree": 9, "disagree": 0, "too_close_to_tell": 1}, "mean_difference": -5.52, "mean_absolute_difference_as_percent_of_the_mean_size": 7.7, "mean_absolute_difference_in_changes_between_members_as_percent_of_their_mean_size": 19.1}, "LC-ωPBE-D3(BJ) against ωB97M-V": {"on_each_member's_sign": {"agree": 5, "disagree": 0}, "on_each_pair's_order": {"agree": 10, "disagree": 0}, "mean_difference": -4.1, "mean_absolute_difference_as_percent_of_the_mean_size": 5.7, "mean_absolute_difference_in_changes_between_members_as_percent_of_their_mean_size": 15.2}, "CCSD(T) against ωB97M-V": {"on_each_member's_sign": {"agree": 5, "disagree": 0}, "on_each_pair's_order": {"agree": 10, "disagree": 0}, "mean_difference": -11.1, "mean_absolute_difference_as_percent_of_the_mean_size": 15.5, "mean_absolute_difference_in_changes_between_members_as_percent_of_their_mean_size": 22.0}, "ωB97M-V in C-PCM against ωB97M-V": {"on_each_member's_sign": {"agree": 5, "disagree": 0}, "on_each_pair's_order": {"agree": 9, "disagree": 0, "too_close_to_tell": 1}, "mean_difference": 12.3, "mean_absolute_difference_as_percent_of_the_mean_size": 17.2, "mean_absolute_difference_in_changes_between_members_as_percent_of_their_mean_size": 16.7}}}]}